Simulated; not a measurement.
{"formula": "Bi2SiO5", "space_group": "Cmc2_1", "property": "point defect", "of": {"defect": "Pb on Bi's site"}, "method": {"name": "r²SCAN supercell at one k-point, searched from several starting structures in PBEsol, relaxed in VASP, given its energies by single points in our DFT code, corrected for its size, and set against HSE06's band edges", "program": "VASP 6.6.1 for the supercells' structures, with our DFT code for their energies, our DFT code for the band edges and the permittivity, and pydefect 0.10.1 for the correction", "known_error": "Twenty-four acceptors' levels were 0.26 eV from measured ones on average, and mostly too deep, and localised holes were up to 0.8 eV too deep; formation energies were 0.5 eV off for Schottky and Frenkel pairs, nearly all in halides, and a like calculation of neutral oxygen vacancies was 0.8 eV off. All those tests but the oxygen vacancies' had VASP's energies for the supercells, and not our DFT code's. The cells weren't relaxed again in our DFT code, which would usually change the energies only slightly."}, "notes": ["Charges from +1 to −1 were calculated, in a supercell of 64 atoms whose images lie 9.7 Å apart. There, at one mean-value k-point, away from Γ, VASP relaxed seven defect structures with PBEsol, and then, with r²SCAN, the best at each charge that the defect held. A relaxation stops, often at its first step in the second functional, once it is predicted to gain under 4 meV more in the first or 8 meV in the second, and that gain is counted. One that runs out of steps may have up to 50 meV left. The size correction (after Kumagai and Oba) uses a static permittivity of 16 to 46 by axis.", "Spin–orbit coupling is left out, and could move a level in the 6p shell of Pb by half an eV or more, though hardly one in its 6s shell.", "The remaining notes are on the crystal's structure and ground state.", "With spin–orbit coupling a gap in r²SCAN is usually too narrow, so it needn't be nearer the real one than the gap without."], "caution": "Some of these results are doubtful; see the notes after them.", "structure": {"cell": {"a": 15.236, "b": 5.49, "c": 5.34}, "sites": [["Bi", "8b", 0.1654, 0.2186, 0], ["Si", "4a", 0, 0.3223, 0.4382], ["O", "4a", 0, 0.4777, 0.7036], ["O", "8b", 0.0909, 0.1741, 0.4179], ["O", "8b", 0.2512, 0.4864, 0.2248]], "relaxed_in": "r²SCAN", "starting_structure": "a calculated one from the Materials Project"}, "values": {"host_band_gap_eV": 4.02, "stable_charges": [1, 0, -1], "transition_levels": [{"charges": "+1/0", "above_valence_band_eV": null, "below_conduction_band_eV": null}, {"charges": "0/-1", "above_valence_band_eV": 1.08, "below_conduction_band_eV": 2.94, "kind": "hole localised at the defect"}], "formation_energy_with_fermi_level_at_valence_band_top_eV": {"+1": 0.17, "0": 1.18, "-1": 2.26}, "formation_energy_with_fermi_level_in_mid_gap_eV": 0.25, "growth_for_these_energies": {"favours_the_defect": "most", "chemical_potentials_from_elements_at_0_K_eV": {"Pb": -1.4, "Bi": -1.6}, "in_equilibrium_with": ["the phases into which the crystal would decompose, in its place", "O₂ gas at 1000 K and 1 bar", "solid Bi₄Si₃O₁₂ from the Materials Project", "solid PbO from the Materials Project"]}, "unpaired_electrons": {"+1": 0, "0": 1, "-1": 0}}, "ground_state": {"method": "r²SCAN", "program": "our DFT code", "energy_above_hull_meV_per_atom": 11, "magnetic_order": "none"}, "notes_on_the_results": {"notes": ["Aligned by the mean electrostatic potential, HSE06's valence-band top lies 0.55 eV below r²SCAN's, and its conduction-band bottom 0.20 eV above r²SCAN's, whose gap is 3.27 eV with the supercell's settings. These values leave out spin–orbit coupling, which narrows the ground state's gap by 0.35 eV. Unless it is said below, a deep level stays put while those edges move, so its depth changes by that edge's shift.", "The formation energies and levels are from single points in our DFT code with r²SCAN, at the same k-point, on the structures that VASP relaxed: the perfect cell's and the defect's at charges of +1, 0 and −1, and also as the trapped hole distorts it. The elements' energies are our DFT code's too, as the chemical potentials are. The structures, the spins, the orbitals that decide which states count and the relaxation that follows a capture are VASP's. So are r²SCAN's own gap and band edges above, and the energy by which the perfect crystal traps a carrier, which therefore compares only roughly with the energies here.", "The level (+1/0) isn't settled, since if the localised hole comes out too deep, it comes out too near the valence band. The crossing (+1/−1) doesn't depend on that, and lies 1.05 eV above the valence-band top. At the level (0/−1) the hole is localised on a single Pb (one with 6 O neighbours). Its energy is taken from the orbital that it empties, in the distorted cell with that orbital filled, since r²SCAN would spread it out, and moves with the valence-band top from r²SCAN to HSE06. In our tests holes that spread this far over their neighbours came out 0.2 to 0.3 eV too deep in a cell of the usual size.", "At a charge of −1, it has 6 O at 2.38 to 2.65 Å, where Bi had 6 O at 2.16 to 2.55 Å. At a charge of +1, it has 6 O at 2.14 to 2.36 Å, where Bi had 6 O at 2.16 to 2.55 Å. At a charge of 0 the defect has the localised hole. 39% of its orbital is on one Pb, with 46% in all on five O nearby. The Pb's 6 bonds to O, of 2.38 to 2.65 Å, shorten by between 0.09 and 0.22 Å. The Pb moves 0.25 Å relative to those neighbours.", "These energies put the crystal 11 meV per atom above its competing phases of other formulas, which is within the functional's error, so it is taken as level with them, which narrows the chemical potentials' range or fixes them.", "The following capture's numbers are only for information, and aren't settled, since the carrier is loosely trapped, and in GaN such a one's emission came out 0.8 eV too low. At a charge of 0 the defect can capture an electron from the conduction-band bottom, which frees 2.94 eV. The atoms then move, by 4.3 amu^½ Å in mass-weighted distance, and give 1.12 eV to phonons, so the emission peaks at 1.82 eV. Of that relaxation, 0.39 eV is the correction for the cell's size, mostly for the ions' polarisation beyond it. The motion and its forces are only those within the cell. By the forces that set off that motion, the phonons' mean energy is 55 meV, and so the Huang–Rhys factor is 20. That makes the band 0.59 eV wide at half its height in the cold, and 0.66 eV at 300 K. The two states' parabolas cross 0.74 eV up, which is the classical barrier to capture without light. Any error in HSE06's gap passes into these energies.", "By this method a hole also traps itself in the perfect crystal, by 0.32 eV, so no more than the rest of its depth binds it to the defect.", "These numbers aren't settled, and are only for information. Counted from the valence-band top, the runs put the level (+1/0) at 1.01 eV.", "O₂ is taken as no richer than at 1000 K and 1 bar, and all else is at 0 K. With the Fermi level less than 1.76 eV below the conduction-band bottom its energy is below zero, so it would form until it had pushed the Fermi level back.", "The charge 0 is stable by only 0.04 eV, which is within this method's error, so it may not be stable at all. Only the nearest neighbours are listed, so longer bonds may be left out. In such a compound of Bi, HSE06's gap may be too wide as well as too narrow, and the levels' depths err with it. The edges' error also passes into the formation energies of charged states, and of those with a shallow or localised carrier.", "The remaining notes are on the crystal's structure and ground state.", "Without spin–orbit coupling, a wide gap in r²SCAN of an oxide of Bi is typically within about 10% of the measured edge of absorption."]}, "run_times": {"this_property": ["Our DFT code, HSE06 single point (16 atoms, 24 k-points): 20 s on 16 vCPUs (AMD EPYC).", "Our DFT code, r²SCAN single point with band energies, 2 runs (16 atoms, 100 k-points): 19 s (bands at 4 k-points) and 31 s (bands at 14 k-points) on 4 vCPUs.", "Our DFT code, r²SCAN DFPT Γ-point phonons, permittivity and Born charges with their ground state (16 atoms, 36 k-points, 36-point k-mesh for the density and further k-points of its own for the field's response): 72 s on 4 vCPUs (AMD EPYC 9R05).", "Our DFT code, r²SCAN DFPT Γ-point phonons with their ground state (16 atoms, 200 k-points): 54 s on 16 vCPUs (AMD EPYC).", "pydefect, finite-size charge corrections, 14 runs: 2 to 5 s each on 4 vCPUs, summing to 39 s.", "Our DFT code, r²SCAN single point, 5 runs (64 atoms, 1 k-point): from 20 s to 59 s (spin-polarised) on 4 vCPUs (Intel Xeon), summing to 2.9 min.", "Its runs, timed or not, include those on the perfect crystal, and any on an element, but not those behind its hull of competing phases."]}}